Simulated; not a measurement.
{"formula": "Ba2GeTe2Se2", "space_group": "P2_1/m", "property": "point defect", "of": {"defect": "Sb on Ge's site"}, "method": {"name": "HSE06 supercell at one k-point, with the atoms held where r²SCAN+rVV10 left them after a search in PBEsol, and corrected for its size", "program": "VASP 6.6.1, with our DFT code for the band gap and the permittivities, and pydefect 0.10.1 for the correction"}, "notes": ["Charges from +1 to −1 were calculated, in a supercell of 56 atoms whose images lie 12.3 Å apart. There, at one mean-value k-point, away from Γ, VASP relaxed eleven defect structures with PBEsol, and then, with r²SCAN+rVV10, the best at each charge that the defect held. A relaxation stops, often at its first step in the second functional, once it is predicted to gain under 4 meV more in the first or 8 meV in the second, and that gain is counted. One that runs out of steps may have up to 50 meV left. The size correction (after Kumagai and Oba) uses a static permittivity of 11.3 to 14.1 by axis.", "Only the nearest neighbours are listed, so longer bonds may be left out.", "The remaining notes are on the crystal's structure and ground state.", "Without spin–orbit coupling, a narrow gap in r²SCAN+rVV10 of a compound of Sb, Te, Hg or Tl can be too wide as well as too narrow.", "With spin–orbit coupling a gap in r²SCAN+rVV10 is usually too narrow, so it needn't be nearer the real one than the gap without."], "values": {"host_band_gap_eV": 1.55, "stable_charges": [1, 0, -1], "transition_levels": [{"charges": "+1/0", "above_valence_band_eV": 0.64, "below_conduction_band_eV": 0.91}, {"charges": "0/-1", "above_valence_band_eV": 0.9, "below_conduction_band_eV": 0.65}]}, "structure": {"cell": {"a": 7.429, "b": 7.211, "c": 9.296, "beta": 108.36}, "sites": [["Ba", "2e", 0.219, 0.25, 0.0546], ["Ba", "2e", 0.2292, 0.25, 0.5568], ["Ge", "2e", 0.7856, 0.25, 0.1989], ["Te", "2e", 0.6062, 0.25, 0.3955], ["Te", "2e", 0.6144, 0.25, 0.9112], ["Se", "4f", 0.0039, 0.0041, 0.7458]], "relaxed_in": "r²SCAN+rVV10", "starting_structure": "a calculated one from the Materials Project"}, "ground_state": {"method": "r²SCAN+rVV10", "program": "our DFT code", "energy_above_hull_meV_per_atom": 0, "magnetic_order": "none"}, "notes_on_the_results": {"notes": ["VASP then ran HSE06 on three of the defect's structures and on the perfect cell, with the atoms held. Those are the states that were stable in r²SCAN or might become so, and the hybrid hasn't tested any other charge. The valence-band top is the perfect cell's highest level, moved by r²SCAN's step from its k-point to the true top, and the gap of 1.6 eV is HSE06's by our DFT code. These values leave out spin–orbit coupling, which narrows the ground state's gap by 0.11 eV.", "As the Fermi level rises through the gap, the defect's charge goes from +1 to 0, then −1. (+1/0) lies 0.64 eV above the valence-band top and 0.91 eV below the conduction-band bottom. (0/−1) lies 0.90 eV above the valence-band top and 0.65 eV below the conduction-band bottom.", "Counting from the valence-band top, the study from r²SCAN+rVV10's energies, in the same gap, has (+1/0) at 0.48 eV; (0/−1) at 0.80 eV.", "At a charge of +1, it has 2 Se at 2.50 Å and 2 Te at 2.71 Å, where Ge had 2 Se at 2.36 Å and 2 Te at 2.58 Å. At a charge of 0, with one unpaired electron and 67% of the atoms' spin on two Te, it has 2 Se at 2.55 Å and 2 Te at 2.85 to 2.87 Å, where Ge had 2 Se at 2.36 Å and 2 Te at 2.58 Å, and lies 0.3 Å off the site. At a charge of −1, it has 2 Se at 2.58 Å and 2 Te at 2.94 to 2.99 Å, where Ge had 2 Se at 2.36 Å and 2 Te at 2.58 Å, and lies 0.4 Å off the site."], "on_the_method": {"known_error": "Twenty donors' levels were 0.13 eV from measured ones on average, but the eight deeper than 0.1 eV were 0.3 off and the worst 1.2."}}, "run_times": {"this_property": ["Our DFT code, r²SCAN single point (14 atoms, 24 k-points): 16 s on 4 vCPUs (AMD EPYC).", "Our DFT code, r²SCAN single point (14 atoms, 90 k-points): 15 s on 16 vCPUs (AMD EPYC).", "Our DFT code, r²SCAN single point with band energies (14 atoms, 24 k-points, bands at 75 k-points): 16 s on 16 vCPUs (AMD EPYC).", "Our DFT code, r²SCAN single point with band energies (14 atoms, 24 k-points, bands at 22 k-points): 26 s on 4 vCPUs (AMD EPYC).", "Our DFT code, HSE06 single point with band energies (14 atoms, 36 k-points, bands at 3 k-points): 3.2 min on 32 vCPUs (AMD EPYC).", "Our DFT code, r²SCAN single point with band energies (14 atoms, 40 k-points, bands at 4 k-points): 19 s on 4 vCPUs (AMD EPYC).", "Our DFT code, r²SCAN DFPT Γ-point phonons, permittivity and Born charges with their ground state (14 atoms, 60 k-points, further k-points of its own for the field's response): 3.7 min on 16 vCPUs (AMD EPYC).", "pydefect, finite-size charge corrections, 12 runs: 2 to 3 s each on 4 vCPUs, summing to 28 s.", "Its runs, timed or not, include those on the perfect crystal, and the semilocal search for the defect's structures."]}}